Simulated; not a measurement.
{"formula": "Cr2(SO4)3", "space_group": "P2_1/c", "property": "relaxed structure and formation energy", "method": {"name": "r²SCAN+U (U = 1 eV on Cr)", "program": "dft", "known_error": "On oxides and halides with a U in our tests, it missed measured formation enthalpies by 0.03 eV per atom and volumes by 1% on average. Its competing phases and elements may have used any of our builds. Put on one zero, their energies agreed within 0.13 meV per atom in nine of ten, but about one magnetic run in fifty ended in another state."}, "notes": ["A learned potential took the relaxation's first steps, and DFT finished it. No distortion of lower symmetry was looked for, except any that an order of spins or orbitals brings, so the crystal may be unstable against one.", "The hull is built from a list of measured and predicted phases of these elements, in the same method. Most of those were relaxed by a learned potential and then loosely by DFT, which in a few left the potential's cell as it was.", "The energies of the metals with a U, and of O₂, F₂ and Cl₂, each have a shift that is fitted to measured formation enthalpies.", "A label such as Cr1 counts that element's sites, in the structure's order.", "The formation energy is relative to Cr's fitted energy, orthorhombic S₈ and O₂'s fitted energy.", "The relaxed crystal is itself among the listed phases, one from the Materials Project.", "In our tests on oxides, the gap in r²SCAN with a U missed measured ones by 0.5 eV on average, and was about as often too wide as too narrow.", "r²SCAN+U can choose the wrong magnetic order, or give one to a crystal that really has none."], "caution": "Some of these results are doubtful; see the notes after them.", "values": {"formation_energy_eV_per_atom": -1.789, "energy_above_hull_meV_per_atom": 0, "band_gap_eV": 3.21, "gap_is_direct": false, "least_direct_gap_eV": 3.24, "density_g_per_cm3": 3.25, "volume_Å3_per_atom": 11.79, "magnetic_order": "antiferromagnetic", "kind_of_order_is_decided_in_this_method": false, "net_moment_μB_per_formula_unit": 0.0, "dimensions_of_bonding": 3, "is_polar": false, "nearest_neighbours_Å": {"S–O": 1.47, "Cr–O": 1.95}, "neighbours": {"Cr1 and Cr2": "6 O at 1.95 to 2.02 Å [CrO₆ octahedron, angles 85 to 98°]", "S1, S2 and S3": "4 O at 1.47 to 1.48 Å", "O1, O2, O3, O4, O5, O6, O7, O8, O9, O10, O11 and O12": "1 S at 1.47 to 1.48 Å and 1 Cr at 1.95 to 2.02 Å (S–O–Cr 133 to 158°)"}, "lowest_mixture_of_other_formulas": [{"formula": "CrO(SO4)", "space_group": "Pnma", "share_of_atoms": 0.412, "formation_energy_eV_per_atom": -1.687, "structure_is_by_analogy": true}, {"formula": "CrSO4", "space_group": "Pnma", "share_of_atoms": 0.353, "formation_energy_eV_per_atom": -1.72, "structure_is_from": "the Materials Project"}, {"formula": "SO3", "space_group": "P2_1/c", "share_of_atoms": 0.235, "formation_energy_eV_per_atom": -1.228, "structure_is_from": "the Materials Project"}], "energy_above_that_mixture_meV_per_atom": -199}, "measured": ["Measured on Cr2(SO4)3 (R-3): density 3.012 g/cm³ (powder).", "Measured on Cr2(SO4)3 (R-3): formation enthalpy -695.7 kcal/mol (298 K).", "Measured on Cr2(SO4)3 (hexagonal, R-3): formation enthalpy -2950 kJ/mol (298 K).", "Measured on Cr2S3O12 (R-3): volume 12.30 Å³/atom (diffraction)."], "structure": {"cell": {"a": 8.205, "b": 8.499, "c": 14.015, "beta": 124.85}, "sites": [["Cr", "4e", 0.1313, 0.0335, 0.3839], ["Cr", "4e", 0.3671, 0.0354, 0.1141], ["S", "4e", 0.0366, 0.6171, 0.6457], ["S", "4e", 0.2551, 0.1196, 0.6519], ["S", "4e", 0.4548, 0.7477, 0.9929], ["O", "4e", 0.0343, 0.7249, 0.1881], ["O", "4e", 0.1133, 0.5023, 0.7405], ["O", "4e", 0.1206, 0.0792, 0.686], ["O", "4e", 0.1566, 0.0906, 0.5273], ["O", "4e", 0.1692, 0.0742, 0.9486], ["O", "4e", 0.1678, 0.6145, 0.6051], ["O", "4e", 0.2611, 0.6731, 0.9462], ["O", "4e", 0.2986, 0.2109, 0.1764], ["O", "4e", 0.3865, 0.1318, 0.4409], ["O", "4e", 0.437, 0.023, 0.7185], ["O", "4e", 0.4546, 0.6875, 0.3947], ["O", "4e", 0.4863, 0.628, 0.5747]], "relaxed_in": "r²SCAN+U (U = 1 eV on Cr)", "before_relaxation": {"source": "a calculated one from the Alexandria database", "space_group": "P2_1/c", "cell": {"a": 8.346, "b": 8.613, "c": 14.316, "beta": 124.93}, "sites": [["Cr", "4e", 0.1328, 0.0334, 0.3849], ["Cr", "4e", 0.3661, 0.0363, 0.1132], ["S", "4e", 0.0368, 0.6155, 0.6461], ["S", "4e", 0.2558, 0.1175, 0.6515], ["S", "4e", 0.456, 0.7478, 0.9944], ["O", "4e", 0.0331, 0.7261, 0.1857], ["O", "4e", 0.1106, 0.5032, 0.7403], ["O", "4e", 0.1185, 0.0806, 0.6827], ["O", "4e", 0.1621, 0.0867, 0.5295], ["O", "4e", 0.1657, 0.0711, 0.9479], ["O", "4e", 0.1697, 0.6123, 0.6082], ["O", "4e", 0.2636, 0.6734, 0.9466], ["O", "4e", 0.3009, 0.2143, 0.1758], ["O", "4e", 0.387, 0.1325, 0.4397], ["O", "4e", 0.4345, 0.0205, 0.7197], ["O", "4e", 0.4571, 0.687, 0.3983], ["O", "4e", 0.4851, 0.6301, 0.5753]]}}, "notes_on_the_results": {"notes": ["The lowest orders that were compared lie within 1 meV per magnetic atom of each other, so in this method the crystal would order only below about 10 K, if at all, unless other pairs of spins couple more strongly.", "Through its 6 O, each Cr shares corners with 6 S. Through its 4 O, each S shares corners with 4 Cr.", "Another structure of this formula, a measured one (COD 9011500) in space group R-3, lies 4 meV per atom below the crystal, which counts as a tie, and its volume is about 6% larger.", "The magnetic order is undecided, since the lowest states are too close to rank with confidence.", "The gap depends on the order: in r²SCAN+U and on the same k-points, another state, with a net moment of 6.0 μB per formula unit, has a gap that is 0.20 eV narrower.", "Occupations of the d shells' natural orbitals, out of 1 for each spin, with U = 1 eV on Cr: Cr1, majority 0.97 × 3, 0.27, 0.26 and minority 0.22, 0.21, 0.09, 0.08 × 2; Cr2, majority 0.97 × 3, 0.27 × 2 and minority 0.22, 0.21, 0.09, 0.08, 0.07.", "The band gap is indirect, from the zone-boundary point k = (0.5, 0, −0.5) to Γ. The least direct gap lies at Γ. Here k is in the reciprocal axes of the conventional cell."]}, "run_times": {"relaxation_and_ground_state": ["The learned potential PET-OMat, first guess at the structure, which DFT may not use (68 atoms): 16 s on 4 vCPUs (AMD EPYC).", "r²SCAN+U single point, 60 runs: from 10 s (68 atoms, 12 k-points, light settings) to 1.8 min (68 atoms, 60 k-points, spin-polarised) on 16 vCPUs, summing to 27 min.", "r²SCAN+U relaxation (68 atoms, 12 k-points, spin-polarised, 6 steps): 29 s on 16 vCPUs (AMD EPYC).", "r²SCAN+U single point with band energies, 2 runs (68 atoms, 60 k-points, spin-polarised): 2.2 min (bands at 59 k-points) and 8.8 min (bands at 30 k-points) on 16 vCPUs.", "Together these used 10 vCPU-hours."]}}